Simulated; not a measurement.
{"formula": "Na2PtSe2", "space_group": "Cmc2_1", "property": "point defect", "of": {"defect": "interstitial H"}, "method": {"name": "r²SCAN supercell at one k-point, searched from several starting structures in PBEsol, corrected for its size, and set against HSE06's band edges", "program": "VASP 6.6.1, with our DFT code for the band edges and the permittivity, and pydefect 0.10.1 for the correction", "known_error": "Hydrogen's levels were 0.07 eV from measured ones on average in eight semiconductors; formation energies were 0.5 eV off for Schottky and Frenkel pairs, nearly all in halides, and a like calculation of neutral oxygen vacancies was 0.8 eV off."}, "notes": ["Charges from +1 to −1 were calculated, in a supercell of 50 atoms whose images lie 10.7 Å apart. There, at one mean-value k-point, away from Γ, VASP relaxed 15 defect structures with PBEsol, and then, with r²SCAN, the best at each charge that the defect held. A relaxation stops, often at its first step in the second functional, once it is predicted to gain under 4 meV more in the first or 8 meV in the second, and that gain is counted. One that runs out of steps may have up to 50 meV left. The size correction (after Kumagai and Oba) uses a static permittivity of 7.9 to 16.2 by axis.", "H₂ is taken as no richer than at 1000 K and 1 bar, and all else is at 0 K.", "Only its likeliest places were calculated, so a lower one may have been missed. Only the nearest neighbours are listed, so longer bonds may be left out.", "The remaining notes are on the crystal's structure and ground state.", "The gap in r²SCAN is typically 20 to 30% too narrow, by our tests."], "structure": {"cell": {"a": 3.709, "b": 10.748, "c": 11.309}, "sites": [["Na", "4a", 0, 0.0618, 0], ["Na", "4a", 0, 0.3253, 0.2287], ["Pt", "4a", 0, 0.3632, 0.882], ["Se", "4a", 0, 0.0511, 0.2611], ["Se", "4a", 0, 0.2225, 0.503]], "relaxed_in": "r²SCAN", "starting_structure": "a calculated one from the Materials Project"}, "values": {"host_band_gap_eV": 1.83, "stable_charges": [1, -1], "transition_levels": [{"charges": "+1/-1", "above_valence_band_eV": 0.89, "below_conduction_band_eV": 0.94}], "formation_energy_with_fermi_level_at_valence_band_top_eV": {"+1": 0.84, "0": 1.97, "-1": 2.61}, "formation_energy_with_fermi_level_in_mid_gap_eV": 1.7, "growth_for_these_energies": {"favours_the_defect": "most", "chemical_potentials_from_elements_at_0_K_eV": {"H": -0.71}, "in_equilibrium_with": ["H₂ gas at 1000 K and 1 bar"]}, "capture_of_a_carrier": {"charge_before": 0, "captures": "hole", "zero_phonon_line_eV": 1.13, "relaxation_energy_eV": 1.03, "mean_phonon_energy_meV": null, "huang_rhys_factor": null, "classical_barrier_to_nonradiative_capture_eV": null, "emission_peak_if_radiative_eV": null, "emission_width_at_300_K_eV": null}}, "ground_state": {"method": "r²SCAN", "program": "our DFT code", "energy_above_hull_meV_per_atom": 0, "magnetic_order": "none"}, "notes_on_the_results": {"notes": ["Aligned by the mean electrostatic potential, HSE06's valence-band top lies 0.44 eV below r²SCAN's, and its conduction-band bottom 0.26 eV above r²SCAN's, whose gap is 1.13 eV with the supercell's settings. These values leave out spin–orbit coupling, which narrows the ground state's gap by 0.02 eV. Unless it is said below, a deep level stays put while those edges move, so its depth changes by that edge's shift.", "The level (+1/−1) takes more than one electron at once (negative U), and there the charge 0 lies 0.24 eV higher.", "At a charge of +1, it has 1 Se at 1.55 Å. At a charge of −1, it has 1 Pt at 1.58 Å, and one Se atom has moved 0.9 Å away from it.", "At a charge of 0 the defect can capture a hole from the valence-band top, which frees 1.13 eV. The atoms then rearrange, by 9.3 amu^½ Å in mass-weighted distance, and give 1.03 eV to phonons, so the emission peaks at 0.10 eV. Of that relaxation, 0.06 eV is the correction for the cell's size, mostly for the ions' polarisation beyond it. The motion and its forces are only those within the cell. An atom moves by 1.5 Å or more, so that distance is too long if a like site lies nearer. By the forces that set off that motion, the phonons' mean energy is 22 meV, and so the Huang–Rhys factor is 46. That makes the band 0.36 eV wide at half its height in the cold, and 0.56 eV at 300 K. The two states' parabolas cross 0.00 eV up, which is the classical barrier to capture without light. Any error in HSE06's gap passes into these energies. This capture is at the level (+1/0), 1.13 eV above the valence-band top and 0.70 eV below the conduction-band bottom. That isn't among the levels above, since the state at a charge of 0 misses being stable by 0.24 eV where it comes nearest. In that state, with one unpaired electron and 81% of the atoms' spin on one Pt and two Se, it has 1 Se at 1.68 Å and 1 Pt at 1.70 Å. One pair of parabolas doesn't describe so long a move, so the phonons' energy, the Huang–Rhys factor and the barrier can't be trusted. By these energies so much of what the capture frees goes to phonons that it would hardly give light, so its peak and width are only for information. In our tests in GaN, this method's emission peaks were 0.15 to 0.9 eV too low.", "The remaining notes are on the crystal's structure and ground state.", "An estimate puts this formula's other structure higher. It rests on a stored DFT result in our DFT code's r²SCAN+rVV10, shifted by a fit to the scale of our DFT code's r²SCAN. Only the shift depends on a structure that a learned potential relaxed."]}, "run_times": {"this_property": ["Our DFT code, r²SCAN single point (10 atoms, 48 k-points): 9 s on 4 vCPUs (AMD EPYC).", "Our DFT code, HSE06 single point with band energies (10 atoms, 96 k-points, bands at 4 k-points): 2.0 min on 16 vCPUs (AMD EPYC).", "Our DFT code, r²SCAN single point with band energies (10 atoms, 96 k-points, bands at 4 k-points): 14 s on 4 vCPUs (AMD EPYC).", "Our DFT code, r²SCAN DFPT Γ-point phonons, permittivity and Born charges with their ground state (10 atoms, 80 k-points, further k-points of its own for the field's response): 51 s on 16 vCPUs (AMD EPYC).", "pydefect, finite-size charge corrections, 21 runs: 2 to 3 s each on 4 vCPUs, summing to 45 s.", "Its runs, timed or not, include those on the perfect crystal, and any on an element, but not those behind its hull of competing phases."]}}